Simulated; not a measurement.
{"formula": "Sr2LaTaO6", "space_group": "P2_1/c", "property": "large polarons", "method": {"name": "r²SCAN, by Fröhlich's model and Feynman's solution of it, from the band masses, the Born charges and the vibrations at Γ", "program": "dft", "known_error": "In our tests on six simple semiconductors and halides, the electrons' coupling lay within 20% of the value that follows from measurements in five (listed by Devreese, arXiv:cond-mat/0004497) and was half of it in CuCl (whose measured phonon we took from memory), and holes, edges of d or f bands and compounds of Pb, Bi or Po weren't tested."}, "notes": ["Spin–orbit coupling is left out. Where an edge is made of the levels of Ta, other than s levels, it can change that carrier's mass severalfold, and the other values change with the mass.", "Masses are in electron masses, at the polar phonons' energy from each band edge, and α is the Fröhlich coupling. The model leaves out short-range forces, which can trap a carrier whatever its α.", "Here k is in the reciprocal vectors of the cell that is given.", "The remaining notes are on the crystal's structure and ground state.", "In a wide-gap oxide of Ti, V, Nb, Ta, Mo or W, the gap in r²SCAN is typically 0 to 15% below the measured edge of absorption, by our tests."], "values": {"electron_frohlich_coupling": 3.02, "electron_polaron_binding_meV": 207, "electron_polaron_mass_m_e": 1.9, "hole_frohlich_coupling": null, "hole_polaron_binding_meV": null, "hole_polaron_mass_m_e": null, "mean_longitudinal_polar_phonon_meV": 66}, "structure": {"cell": {"a": 5.889, "b": 6.069, "c": 10.254, "beta": 124.73}, "sites": [["Sr", "4e", 0.2606, 0.0467, 0.7475], ["La", "2a", 0, 0, 0], ["Ta", "2d", 0.5, 0, 0.5], ["O", "4e", 0.1748, 0.0415, 0.2751], ["O", "4e", 0.2741, 0.6826, 0.048], ["O", "4e", 0.3829, 0.2286, 0.0601]], "relaxed_in": "r²SCAN", "starting_structure": "a calculated one from the Alexandria database"}, "ground_state": {"method": "r²SCAN", "program": "dft", "energy_above_hull_meV_per_atom": 5, "magnetic_order": "none"}, "notes_on_the_results": {"notes": ["ε∞ is 4.11 and ε₀ is 32.2, and 1/ε∞ − 1/ε₀, as a mean over directions, is 0.212. The longitudinal polar modes that screen most lie between 35 and 82 meV.", "Electrons, at Γ: the conductivity mass is 0.99, and α uses ⟨√m⟩² = 0.93. Summed over the polar modes, α is 3.02, and with a mean phonon of 66 meV the length √(ħ/2mω) is 7.9 Å. The polaron is bound by 207 meV, and its mass is 1.9.", "Holes, at the zone-boundary point k = (0.5, 0, 0): the conductivity mass is 7.1, and α uses ⟨√m⟩² = 7.1. Summed over the polar modes, α is 8.26, and with a mean phonon of 66 meV the length √(ħ/2mω) is 2.9 Å. The polaron is bound by 670 meV, and its mass is 370. With the band's anisotropy, the coupling adds to the polaron's mass, to first order, as α = 10.18 would in a round band. By direction and band, the masses run from about 2.3 to 16 or more, so one mass stands for them only roughly. The polaron's binding and mass are unsure, since so strongly coupled a carrier may well trap itself and hop, which a large polaron's model doesn't describe. Many carriers would lie further from the edge than the band was followed, so the conductivity mass and the polaron's mass are rough. None of these numbers for the holes counts as a value, since in r²SCAN another valley at a point near k = (0.15, 0.34, −0.57), or a flat stretch of the band, lies within 0.05 eV of their edge, and the model leaves that out.", "Each band within 0.12 eV of an edge is calculated out to 0.4 Å⁻¹ from it, and interpolated smoothly between the calculated directions. The conductivity mass is from the carriers' mean squared speed in those bands, by Boltzmann's weights. Their kT is set to two fifths of the phonons' energy, so that a parabolic band's current would be carried at that energy.", "For the coupling and the range of masses, a band is taken as a parabola in each direction, which understates α and the polaron's mass where it flattens further out. Where it doesn't reach the phonons' energy, the parabola is fitted where it comes nearest to that, and is rough. In the coupling, a split-off band counts by its Boltzmann factor at 300 K, or is left out if it's over 0.04 eV away and flat in some direction. A polaron's mass is the conductivity mass times the factor that Feynman's whole solution gives for the ellipsoid that best fits its band."]}, "run_times": {"this_property": ["r²SCAN DFPT Γ-point phonons, permittivity and Born charges with their ground state (20 atoms, 36 k-points, further k-points of its own for the field's response): 69 s on 16 vCPUs (Intel Xeon).", "r²SCAN single point with band energies, 2 runs (20 atoms, 36 k-points, bands at 105 k-points): 11 to 12 s each on 16 vCPUs.", "r²SCAN single point with band energies, 3 runs (20 atoms, 36 k-points): from 13 s (bands at 5 k-points) to 27 s (bands at 15 k-points) on 4 vCPUs (Intel Xeon), summing to 58 s.", "Together these used 28 vCPU-minutes."]}}